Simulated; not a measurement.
{"formula": "Y9AlGe3S21", "space_group": "R3", "property": "relaxed structure and formation energy", "method": {"name": "r²SCAN", "program": "dft", "known_error": "On compounds other than oxides and halides in our tests, it missed measured formation enthalpies by 0.06 eV per atom and volumes by 1.6% on average. Its competing phases and elements may have used any of our builds. Put on one zero, their energies agreed within 0.13 meV per atom in nine of ten, but about one magnetic run in fifty ended in another state."}, "notes": ["A learned potential took the relaxation's first steps, and DFT finished it. No distortion of lower symmetry was looked for, except any that an order of spins or orbitals brings, so the crystal may be unstable against one.", "The hull is built from a list of measured and predicted phases of these elements, in the same method. Most of those were relaxed by a learned potential and then loosely by DFT, which in a few left the potential's cell as it was.", "In our tests the cohesive energies of 22 transition metals missed by 0.4 eV per atom on average, and a compound carries its elements' errors in proportion.", "A label such as Y1 counts that element's sites, in the structure's order.", "Our list of phases has no other structure of this formula, so none was compared.", "The relaxed crystal is itself among the listed phases, one from the Materials Project.", "The gap in r²SCAN is typically 20 to 30% too narrow, by our tests."], "caution": "Some of these results are doubtful; see the notes after them.", "values": {"formation_energy_eV_per_atom": -1.8, "energy_above_hull_meV_per_atom": 0, "cohesive_energy_eV_per_atom": 5.16, "band_gap_eV": 2.46, "density_g_per_cm3": 3.92, "volume_Å3_per_atom": 21.38, "magnetic_order": "none", "dimensions_of_bonding": 3, "is_polar": true, "nearest_neighbours_Å": {"Ge–S": 2.2, "Al–S": 2.39, "Y–S": 2.64}, "neighbours": {"Y1 and Y6": "7 S at 2.64 to 3.14 Å [1 more S at 3.68 Å]", "Y2 and Y5": "8 S at 2.73 to 3.29 Å", "Y3 and Y4": "8 S (7 at 2.71 to 3.01 and 1 at 3.44 to 3.48 Å) [more S from 3.78 Å]", "Al1 and Al2": "6 S at 2.39 to 2.49 Å [AlS₆ octahedron, angles 86 to 94°]", "Ge1 and Ge2": "4 S at 2.20 to 2.23 Å [GeS₄ tetrahedron, angles 101 to 117°]", "S1, S2, S3, S5, S8, S10, S11 and S12": "1 Ge at 2.20 to 2.23 Å and 3 Y at 2.76 to 3.14 Å", "S4 and S9": "1 Al at 2.39 Å and 3 Y at 2.74 to 2.82 Å", "S6 and S13": "1 Al at 2.49 Å and 4 Y (3 at 2.73 to 2.77 and 1 at 3.44 to 3.48 Å)", "S7 and S14": "4 Y (3 at 2.64 to 2.72 and 1 at 3.24 to 3.29 Å)"}, "shortest_distances_of_other_pairs_Å": {"Y–Al": 3.34, "Y–Ge": 3.53}, "lowest_mixture_of_other_formulas": [{"formula": "Y2S3", "space_group": "Ia-3", "share_of_atoms": 0.441, "formation_energy_eV_per_atom": -2.408, "structure_is_by_analogy": true}, {"formula": "Y3AlS6", "space_group": "Cmc2_1", "share_of_atoms": 0.294, "formation_energy_eV_per_atom": -2.131, "structure_is_by_analogy": true}, {"formula": "GeS2", "space_group": "P2_1/c", "share_of_atoms": 0.265, "formation_energy_eV_per_atom": -0.402, "structure_is_from": "the Materials Project"}], "energy_above_that_mixture_meV_per_atom": -4}, "structure": {"cell": {"a": 16.85, "c": 17.742}, "sites": [["Y", "9b", 0.0236, 0.1847, -0.0007], ["Y", "9b", 0.0224, 0.1948, 0.3426], ["Y", "9b", 0.0265, 0.1949, 0.6667], ["Y", "9b", 0.1611, 0.6864, 0.831], ["Y", "9b", 0.1642, 0.6949, 0.5105], ["Y", "9b", 0.1729, 0.6909, 0.167], ["Al", "3a", 0, 0, 0.2736], ["Al", "3a", 0, 0, 0.7739], ["Ge", "9b", 0.0042, 0.3367, 0.8108], ["Ge", "9b", 0.0002, 0.6621, 0.9774], ["S", "9b", 0.003, 0.6731, 0.4346], ["S", "9b", 0.0027, 0.3309, 0.9346], ["S", "9b", 0.0119, 0.5495, 0.9244], ["S", "9b", 0.0108, 0.1242, 0.2002], ["S", "9b", 0.0121, 0.5568, 0.5898], ["S", "9b", 0.0179, 0.1306, 0.8519], ["S", "9b", 0.0158, 0.1395, 0.5213], ["S", "9b", 0.0248, 0.5621, 0.26], ["S", "9b", 0.126, 0.1115, 0.7012], ["S", "9b", 0.1253, 0.3419, 0.092], ["S", "9b", 0.1251, 0.3528, 0.4254], ["S", "9b", 0.1308, 0.3548, 0.7571], ["S", "9b", 0.1287, 0.1149, 0.3521], ["S", "9b", 0.1392, 0.1233, 0.0194]], "relaxed_in": "r²SCAN", "before_relaxation": {"source": "a calculated one from the Materials Project", "space_group": "R3", "cell": {"a": 16.982, "c": 17.624}, "sites": [["Y", "9b", 0.0258, 0.1851, 0], ["Y", "9b", 0.0273, 0.1959, 0.3418], ["Y", "9b", 0.0278, 0.1957, 0.6672], ["Y", "9b", 0.1645, 0.6927, 0.8333], ["Y", "9b", 0.1657, 0.6955, 0.509], ["Y", "9b", 0.1741, 0.6931, 0.1667], ["Al", "3a", 0, 0, 0.2699], ["Al", "3a", 0, 0, 0.77], ["Ge", "9b", 0.0001, 0.3343, 0.811], ["Ge", "9b", 0.0001, 0.6661, 0.9776], ["S", "9b", 0.0011, 0.6714, 0.4363], ["S", "9b", 0.0019, 0.3303, 0.9363], ["S", "9b", 0.0143, 0.5546, 0.9234], ["S", "9b", 0.0151, 0.1264, 0.1969], ["S", "9b", 0.0171, 0.5569, 0.59], ["S", "9b", 0.0185, 0.1309, 0.8486], ["S", "9b", 0.0179, 0.1399, 0.5191], ["S", "9b", 0.0243, 0.561, 0.2583], ["S", "9b", 0.1264, 0.1112, 0.6972], ["S", "9b", 0.1264, 0.3464, 0.0908], ["S", "9b", 0.1285, 0.3542, 0.4241], ["S", "9b", 0.1286, 0.3556, 0.757], ["S", "9b", 0.1307, 0.1132, 0.3484], ["S", "9b", 0.1399, 0.1217, 0.0189]]}}, "notes_on_the_results": {"notes": ["Through their 7 S, Y1 and Y6 each share a face with 1 Y, edges with 4 Y and 1 Ge, and corners with 6 Y, 1 Al and 2 Ge. Through their 8 S, Y2 and Y5 each share faces with 2 Y and 1 Al, edges with 4 Y and 1 Ge, and corners with 5 Y and 2 Ge. Through their 8 S, Y3 and Y4 each share faces with 1 Y and 1 Al, edges with 4 Y and 1 Ge, and corners with 7 Y and 2 Ge. Through its 6 S, each Al shares faces with 6 Y, and corners with 3 Y. Through its 4 S, each Ge shares edges with 3 Y, and corners with 6 Y.", "The formation energy is relative to hcp Y (ferromagnetic in r²SCAN, unlike the real metal; the moments lower that metal by about 40 meV per Y atom), fcc Al, diamond Ge and orthorhombic S₈.", "The Y₂S₃ in the mixture lies 9 meV per atom below a measured form, which is in space group P2_1/m (COD 4030479).", "No moments survive from a start with parallel spins.", "Whether the band gap is direct is left open, since the calculated cell is nearly 3 copies of a smaller one, whose bands it folds together."]}, "run_times": {"relaxation_and_ground_state": ["The learned potential PET-MAD, first guess at the structure, which DFT may not use (68 atoms): 17 s on 4 vCPUs (Intel Xeon).", "r²SCAN single point (68 atoms, 2×2×2 k-mesh, spin-polarised): 2.3 min on 4 vCPUs (Intel Xeon 6975P-C).", "r²SCAN single point (68 atoms, 54 k-points): 90 s on 16 vCPUs (AMD EPYC).", "r²SCAN relaxation (68 atoms, 2×2×2 k-mesh, 7 steps): 5 s on one H100 GPU.", "r²SCAN single point with band energies, 3 runs (68 atoms, 2×2×2 k-mesh): from 4 s (bands at 7 k-points) to 5 s (bands at 30 k-points) on one H100 GPU, summing to 13 s.", "Together these used 34 vCPU-minutes and 17 s of an H100."]}}